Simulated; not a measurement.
{"formula": "AgC2N3", "space_group": "P3_121", "property": "Seebeck coefficient against doping and temperature", "of": {"carriers": "holes"}, "method": {"name": "Boltzmann equation at a constant relaxation time, on r²SCAN's bands with spin–orbit coupling and without rVV10", "program": "The DFT code and BoltzTraP2 26.3.1", "known_error": "In our only tests with gaps over 1 eV in r²SCAN, on three oxides and TiCoSb, whose gaps reach 2.2 eV, it fell short of all 14 measured coefficients, typically by a third. Our checks add no k-points between the lines that a note describes, so a value can occasionally be off by several times what they show, above all where many bands cross near an edge, as in a supercell."}, "notes": ["Each mass is that of one parabolic band with as many holes and the same conductivity or Seebeck coefficient.", "The values without an axis are for grains of all orientations side by side.", "While one sign of carrier conducts, the coefficient depends on how the relaxation time changes with energy, and not on its length. The second set of values has scattering in proportion to the density of states, which in doped crystals missed measurements by more, nearly always falling short, and sometimes had the wrong sign.", "Doping only moves the Fermi level in the static crystal's bands, which is crude at 10²¹ per cm³. Phonon drag and polarons are left out, and whether the crystal can be so doped or so heated isn't calculated.", "The remaining notes are on the crystal's structure and ground state.", "The gap in r²SCAN+rVV10 is typically 20 to 30% too narrow, by our tests."], "caution": "Some of these results are doubtful; see the notes after them.", "values": {"net_doping_per_cm3": [1e+18, 1e+19, 1e+20, 1e+21], "seebeck_coefficient_microvolt_per_K": {"300 K": [727, 529, 332, 151], "600 K": [820, 621, 424, 231], "900 K": [859, 661, 463, 266]}, "seebeck_coefficient_with_scattering_by_density_of_states_microvolt_per_K": {"300 K": [676, 477, 281, 101], "600 K": [778, 580, 382, 194], "900 K": [838, 639, 441, 248]}, "seebeck_coefficient_by_axis_microvolt_per_K": {"a": {"300 K": [742, 543, 346, 157], "600 K": [823, 625, 427, 232], "900 K": [861, 662, 464, 267]}, "c": {"300 K": [690, 492, 295, 127], "600 K": [808, 610, 412, null], "900 K": [null, null, null, null]}}, "conductivity_over_relaxation_time_1e18_per_ohm_m_s": {"300 K": [0.006, 0.06, 0.59, 4.8], "600 K": [0.0037, 0.037, 0.37, 3.4], "900 K": [0.0029, 0.029, 0.28, 2.7]}, "conductivity_over_relaxation_time_by_axis_1e18_per_ohm_m_s": {"a": {"300 K": [0.0065, 0.065, 0.64, 5.6], "600 K": [0.0043, 0.043, 0.43, 4.0], "900 K": [0.0033, 0.033, 0.33, 3.2]}, "c": {"300 K": [0.005, 0.05, 0.48, 3.2], "600 K": [0.0026, 0.026, 0.25, null], "900 K": [null, null, null, null]}}, "fermi_level_below_the_valence_band_top_eV": {"300 K": [-0.17, -0.11, -0.05, 0.02], "600 K": [-0.39, -0.27, -0.15, -0.03], "900 K": [-0.64, -0.46, -0.28, -0.09]}, "conductivity_mass_in_electron_masses": {"300 K": [4.7, 4.7, 4.8, 5.9], "600 K": [7.6, 7.6, 7.6, 8.3], "900 K": [9.9, 9.9, 9.9, 10]}, "seebeck_mass_in_electron_masses": {"300 K": [6.1, 6.1, 6.1, 6.1], "600 K": [6.3, 6.3, 6.3, 6.2], "900 K": [5.7, 5.7, 5.7, 5.6]}, "highest_power_factor_over_relaxation_time_1e10_W_per_m_K2_s": {"300 K": 11, "600 K": 18, "900 K": 19}, "doping_at_that_power_factor_per_cm3": {"300 K": 7e+20, "600 K": 1e+21, "900 K": 1e+21}, "seebeck_coefficient_at_that_power_factor_microvolt_per_K": {"300 K": 172, "600 K": 231, "900 K": 266}, "gap_of_these_bands_eV": 3.47}, "structure": {"cell": {"a": 3.415, "c": 23.8}, "sites": [["Ag", "3a", 0.3317, 0, "1/3"], ["C", "6c", 0.0747, 0.492, 0.214], ["N", "3b", 0.2866, 0, "5/6"], ["N", "6c", 0.1435, 0.6335, 0.2598]], "relaxed_in": "r²SCAN+rVV10", "starting_structure": "a calculated one from the Materials Project"}, "ground_state": {"method": "r²SCAN+rVV10", "program": "dft", "energy_above_hull_meV_per_atom": 411, "magnetic_order": "none"}, "notes_on_the_results": {"notes": ["The bands have a gap of 3.47 eV, against a gap of 3.52 eV without spin–orbit coupling.", "The sums count the calculated bands' states within 1.2 eV of the band edges, with BoltzTraP2's limit on the Fermi function's argument (fd._FD_XMAX) set to 60. For the second set, our script finds the mean squared velocity at each energy in bins of 0.005 meV, on up to eight randomly shifted k-meshes.", "BoltzTraP2 interpolated the bands from 618 k-points that symmetry leaves distinct, and misses further points near the edges by about 1 meV. The crystal's lattice planes lie up to 23.8 Å apart, so each k-point near a band edge was put on a line of 16 across the zone, at right angles to those planes. As a check, the sums were repeated with lines of half as many, and with a Fourier series that is smoother from one line to the next, each time with other random shifts. That changes the given tables of Seebeck coefficients and conductivities by 5% or less, with a coefficient's size taken as at least 86 μV/K and at most 500. Any that it changes by over 5%, or doesn't give, is null, as is an axis's coefficient wherever its conductivity is. So is any mass or power factor that rests on one, or itself changes by over 10%, or whose best doping isn't settled.", "The highest power factor is sought among the dopings of 10¹⁷ to 10²¹ per cm³ that give the coefficient the carriers' own sign, and leave the Fermi level within 0.5 eV of the gap. At 600 and 900 K it is still rising at one of those limits."]}, "run_times": {"this_property": ["r²SCAN single point, 2 runs (18 atoms): 9 s (49 k-points) and 20 s (225 k-points) on 4 vCPUs (AMD EPYC).", "r²SCAN single point with band energies, 2 runs (18 atoms, 49 k-points): 14 s (bands at 18 k-points) and 16 s (bands at 39 k-points) on 4 vCPUs (AMD EPYC).", "r²SCAN+SOC single point with band energies, 3 runs (18 atoms, 49 k-points): from 9 s (bands at 5 k-points) to 23 s (bands at 60 k-points) on 16 vCPUs (AMD EPYC), summing to 47 s.", "r²SCAN+SOC single point with band energies, 3 runs (18 atoms, 49 k-points): from 2.2 min (bands at 186 k-points) to 4.5 min (bands at 187 k-points) on 16 vCPUs (Intel Xeon), summing to 9.8 min.", "BoltzTraP2, band interpolation and Boltzmann transport, 3 runs (18 atoms, 22 bands): from 22 s (314 irreducible k-points) to 91 s (618 irreducible k-points) on 4 vCPUs (AMD EPYC), summing to 3.2 min.", "Together these used 3.1 vCPU-hours."]}}